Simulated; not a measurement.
{"formula": "Ni3C", "space_group": "R-3c", "property": "core-level shift in X-ray photoemission", "of": {"line": "C 1s", "reference": "graphite, in space group 194"}, "method": {"name": "r²SCAN without spin–orbit coupling, with a core electron lifted to the Fermi level on one atom in a supercell of 64 atoms, and the valence electrons relaxed (ΔSCF). Our own script subtracts the reference crystal's result", "program": "VASP 6.6.1", "known_error": "In our tests on 43 lines of metals it missed the measured shifts by 0.3 eV on average, and Pd's and Pt's in intermetallics were about 0.6 too high."}, "notes": ["A positive shift is a higher binding energy than the reference's. The initial-state part is from the level's depth in the ground state, and the screening part is positive where the hole is screened less well than in the reference. Satellites, vibrations and surfaces are left out.", "The level's depth is from the crystal's own cell, and the screening part from two runs of the supercell with the same settings, with the hole and without. There the hole's atom is a species of its own, and the others may have softer PAW files.", "The reference was calculated at its measured structure."], "structure": {"cell": {"a": 4.551, "c": 12.817}, "sites": [["Ni", "18e", 0.3273, 0, 0.25], ["C", "6b", 0, 0, 0]], "relaxed_in": "r²SCAN", "starting_structure": "a calculated one from the Materials Project"}, "values": {"binding_energy_from_the_fermi_level_eV": 283.53, "binding_energy_shift_eV": -0.87, "initial_state_part_eV": 0.44, "screening_part_eV": -1.3, "counted_from": "the Fermi level", "reference_counted_from": "the Fermi level"}, "ground_state": {"method": "r²SCAN", "program": "our DFT code", "energy_above_hull_meV_per_atom": 76, "magnetic_order": "none"}, "run_times": {"this_property": ["VASP, r²SCAN ground state with its core levels, 2 runs: 23 s (4 atoms, 7,290 k-points) and 69 s (8 atoms, 11×11×11 k-mesh) on 16 vCPUs (AMD EPYC).", "VASP, r²SCAN ΔSCF core-level binding energy from a ground state and a core-hole run, 2 runs: 6.3 min (96 atoms, 48 k-points) and 18 min (64 atoms, 50 k-points) on 16 vCPUs (AMD EPYC).", "Together these used 7.0 vCPU-hours.", "Its runs, timed or not, include those on its reference."]}}